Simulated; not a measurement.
{"formula": "CuV2(P2O7)2", "space_group": "P2_1/c", "property": "effective masses", "method": {"name": "r²SCAN+U without spin–orbit coupling or phonons, as the bare bands' conductivity masses, averaged over each edge's carriers at 300 K", "program": "The DFT code and BoltzTraP2 26.3.1"}, "notes": ["A carrier's mass is the harmonic mean over directions.", "The distance to the next band is the least at one k-point, among the states within 0.1 eV of the edge.", "A density-of-states mass is that of one band with both spins which would hold as many carriers.", "The moments are held in their order, which a real crystal may have lost at 300 K. Another order, even of nearly the same energy, can halve or double a heavy mass.", "Values are capped at 50 mₑ. A heavier mass is only rough, and the interpolation's noise can make it far too light.", "These masses can depend strongly on the U, and with the same U two codes differed by a quarter in one of our tests. Real carriers in such a crystal may hop as small polarons, which are left out.", "Coordinates of k are in the reciprocal axes of the conventional cell.", "The remaining notes are on the crystal's structure and ground state.", "r²SCAN+U can choose the wrong magnetic order, or give one to a crystal that really has none."], "caution": "Some of these results are doubtful; see the notes after them.", "values": {"electron_mass_mₑ": 13, "electron_masses_by_direction_mₑ": {"along a": 7.5, "along b": 11, "normal to the ab plane": "over 50"}, "electron_density_of_states_mass_mₑ": 11, "effective_density_of_conduction_states_at_300_K_per_cm3": 9.5e+20, "conduction_bottom_at": "near k = (0.22, 0.28, −0.01)", "distance_to_the_next_conduction_band_of_its_spin_eV": 0.0, "distance_to_the_conduction_bottom_of_the_other_spin_eV": 2.12, "hole_mass_mₑ": 5.6, "hole_masses_by_direction_mₑ": {"at 9° from the normal to the ab plane": 3.9, "along b": 4.3, "at 9° from a": 22}, "hole_density_of_states_mass_mₑ": 3.5, "effective_density_of_valence_states_at_300_K_per_cm3": 1.7e+20, "valence_top_at": "Γ", "distance_to_the_next_valence_band_of_its_spin_eV": 0.0, "distance_to_the_valence_top_of_the_other_spin_eV": 1.36}, "structure": {"cell": {"a": 6.604, "b": 5.197, "c": 16.88, "beta": 111.15}, "sites": [["Cu", "2a", 0, 0, 0], ["V", "4e", 0.21, 0.2491, 0.8836], ["P", "4e", 0.1164, 0.2523, 0.6697], ["P", "4e", 0.4532, 0.232, 0.5964], ["O", "4e", 0.0132, 0.5309, 0.8828], ["O", "4e", 0.0359, -0.0067, 0.1185], ["O", "4e", 0.1251, 0.2198, 0.258], ["O", "4e", 0.2584, 0.2023, 0.0145], ["O", "4e", 0.3595, 0.2261, 0.6717], ["O", "4e", 0.375, 0.5643, 0.3817], ["O", "4e", 0.465, 0.035, 0.4092]], "relaxed_in": "r²SCAN+U (U = 1 eV on V)", "starting_structure": "a guess, made by putting other elements into another crystal's structure, and relaxing or resizing it with learned potentials"}, "ground_state": {"method": "r²SCAN+U", "program": "dft", "energy_above_hull_meV_per_atom": 0, "magnetic_order": "ferrimagnetic"}, "notes_on_the_results": {"notes": ["Electrons, whose edge lies at a point near k = (0.22, 0.28, −0.01): 7.54 mₑ along a, 10.8 along b and 280 normal to the ab plane, with a harmonic mean of 13.1. Their density-of-states mass, that of one band with both spins which would hold as many carriers as all their valleys do, is 11.3 mₑ. At the edge's own wavevector, the next band of its spin lies 0.10 eV higher. Among the states within 0.1 eV of the edge, that vertical distance falls to zero. The other spin's edge lies about 2.12 eV higher.", "HSE06 puts the conduction bottom at zone-boundary point k = (0.5, 0, 0), so the electrons' masses may differ from these.", "The gap of these bands, 0.55 eV, is well under HSE06's, 2.55, but HSE06 can overstate the gaps of such compounds, so either may be the nearer.", "The real crystal may be a metal, without these band edges.", "The remaining notes are on the crystal's structure and ground state.", "The crystal has moments on Cu, which has no U, and in our tests on such compounds the gap in r²SCAN+U was typically a third of HSE06's."], "on_the_method": {"known_error": "We have no test on magnets or on bands as narrow as its electrons' and holes', whose masses depend strongly on the functional and the U, and whose real carriers often hop as small polarons."}}, "run_times": {"this_property": ["r²SCAN+U single point with band energies, 9 runs (42 atoms, 80 k-points, spin-polarised): from 24 s (bands at 1 k-point) to 4.9 min (bands at 160 k-points) on 16 vCPUs, summing to 19 min.", "BoltzTraP2, band interpolation and Boltzmann transport (42 atoms, 10 bands, 376 irreducible k-points): 10 s on 4 vCPUs (AMD EPYC).", "Together these used 5.1 vCPU-hours."]}}